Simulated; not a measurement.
{"formula": "Ca8N4S", "space_group": "F-43m", "property": "Bader charges", "method": {"name": "r²SCAN, with Bader's analysis of the density", "program": "our DFT code", "known_error": "In our tests on over 100 crystals, our DFT code's and VASP's mean charges of an element differed by 0.01 e in the median, and by about 0.3 e at most, in perchlorates, where our DFT code's match a calculation with all the electrons."}, "notes": ["Sites are numbered by element in the order of the structure's list, and are given only where an element's atoms differ by 0.05 e or more.", "A Bader charge is not an oxidation state: in a salt it's usually smaller, and in an alloy it also counts how the atoms share the space.", "Our own script averages the atoms' charges, and gives any maximum of the density on a bond between two like atoms of a non-metal or metalloid to those atoms."], "values": {"mean_charges_e": {"Ca": 1.36, "N": -2.09, "S": -1.62}, "charges_of_unlike_sites_e": {"Ca1": 1.4, "Ca2": 1.33}, "mean_basin_volumes_Å3": {"Ca": 16.2, "N": 24.2, "S": 42.0}, "electrons_outside_the_atoms_per_formula_unit": 0.95}, "structure": {"cell": {"a": 10.53}, "sites": [["Ca", "16e", 0.1445, 0.1445, 0.1445], ["Ca", "16e", 0.6082, 0.6082, 0.6082], ["N", "16e", 0.376, 0.376, 0.376], ["S", "4a", 0, 0, 0]], "relaxed_in": "r²SCAN", "starting_structure": "a calculated one from the Alexandria database"}, "ground_state": {"method": "r²SCAN", "program": "our DFT code", "energy_above_hull_meV_per_atom": 55, "magnetic_order": "none"}, "notes_on_the_results": {"notes": ["The density has maxima away from the nuclei, whose 0.95 electrons per formula unit belong to no atom.", "The basins leave out 8% of the cell, where the density is under 0.001 electrons per bohr³ or belongs to no atom.", "The remaining notes are on the crystal's structure and ground state.", "At its size, the gap in r²SCAN is typically 20 to 40% too narrow, by our tests, and can be under half the real one."]}, "run_times": {"this_property": ["Our DFT code, r²SCAN single point with Bader charges (13 atoms, 5×5×5 k-mesh): 13 s on 4 vCPUs (AMD EPYC)."]}}